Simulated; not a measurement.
{"formula": "LiLa2ReO6", "space_group": "P2_1/c", "property": "band gap", "method": {"name": "HSE06, without phonons or spin–orbit coupling", "program": "dft", "known_error": "In our one test on a magnet of a 4d or 5d metal HSE06's gap was about 2 eV wider than the measured one, and in 44 magnetic insulators of 3d metals it missed by 0.7 eV on average."}, "notes": ["Whether the gap is direct is judged in the zone of the magnetic cell, which is twice as large as the crystal's primitive cell and folds its bands.", "Spin–orbit coupling, which is left out, may change this gap.", "An atomic sphere holds only a third to three quarters of a 4d or 5d ion's spin.", "The remaining notes are on the crystal's structure and ground state.", "The magnetic orders were compared without spin–orbit coupling, which is strong on Re, and can change which is lowest.", "r²SCAN can choose the wrong magnetic order, or give one to a crystal that really has none."], "caution": "Some of these results are doubtful; see the notes after them.", "values": {"band_gap_eV": 1.57, "gap_type": "indirect", "least_direct_gap_eV": 1.65, "band_gap_with_spin_orbit_eV": null, "sizes_of_the_largest_moments_within_atomic_spheres_μB": {"Re": 0.89}}, "structure": {"cell": {"a": 5.603, "b": 5.715, "c": 9.555, "beta": 125.19}, "sites": [["Li", "2a", 0, 0, 0], ["La", "4e", 0.2337, 0.0508, 0.747], ["Re", "2d", 0.5, 0, 0.5], ["O", "4e", 0.1653, 0.1995, 0.4541], ["O", "4e", 0.2637, 0.7224, 0.4551], ["O", "4e", 0.3449, 0.0192, 0.259]], "relaxed_in": "r²SCAN", "starting_structure": "a calculated one from the Materials Project"}, "ground_state": {"method": "r²SCAN", "program": "dft", "energy_above_hull_meV_per_atom": 35, "band_gap_eV": 0.4, "band_gap_with_spin_orbit_eV": 0.41, "magnetic_order": "antiferromagnetic"}, "notes_on_the_results": {"notes": ["HSE06 can hold up moments and open a false gap in a compound of a 4d or 5d metal that is really a metal, as many ruthenates and molybdates are.", "HSE06 with spin–orbit coupling isn't set up here for magnets. The change that the coupling makes in r²SCAN would leave a gap of 1.58 eV, but what it does to this partly filled shell there needn't hold in HSE06."]}, "run_times": {"this_property": ["HSE06 single point (40 atoms, 16 k-points, spin-polarised): 71 s on 32 vCPUs (AMD EPYC)."]}}